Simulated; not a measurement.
{"formula": "HfRuGe", "space_group": "P-62m", "property": "electron–phonon coupling and superconductivity", "method": {"name": "An attempt at harmonic phonons and their coupling to the electrons by linear response in PBEsol, with spin–orbit coupling", "program": "dft", "known_error": "In our tests on 11 heavy superconductors it gave 0.4 to 3.4 times the measured transition temperatures, and typically 0.8 times."}, "notes": ["The second relaxation has no spin–orbit coupling.", "It's in PBEsol since we don't run r²SCAN's linear response with spin–orbit coupling.", "The remaining notes are on the crystal's structure and ground state.", "A real form can lie above another if it is made at high pressure or temperature. DFT can also misrank two forms, as r²SCAN puts rutile above anatase, and hcp Co above bcc."], "structure": {"cell": {"a": 6.712, "c": 3.735}, "sites": [["Hf", "3f", 0.4143, 0, 0], ["Ru", "3g", 0.7539, 0, 0.5], ["Ge", "1a", 0, 0, 0], ["Ge", "2d", "1/3", "2/3", 0.5]], "relaxed_in": "r²SCAN", "starting_structure": "a calculated one from the Materials Project"}, "values": {"electron_phonon_coupling_lambda": null, "superconducting_temperature_K": null}, "ground_state": {"method": "r²SCAN", "program": "dft", "energy_above_hull_meV_per_atom": 20, "magnetic_order": "none"}, "notes_on_the_results": {"notes": ["No value is given. In PBEsol it has an imaginary harmonic phonon, of 8.2i meV at q = (0.5, 0, 0.33) in the reciprocal axes of the cell that is given. The crystal may distort, or be held by its atoms' own motion, or the functional may be wrong. In that phonon, Ru has 51% of the atoms' mean square displacement, Ge 37% and Hf 13%. That displacement is 50% along c and 50% in the plane of a and b. Of the mean square motion between Ru and its nearest neighbours (Ge), 3% is along the bonds and the rest across them. For the linear response, the crystal was first relaxed again in PBEsol, where its volume is 1.6% smaller.", "The remaining notes are on the crystal's structure and ground state.", "The crystal lies 20 meV per atom above another structure of this formula, one built by analogy with a form of ZrRuGe, in space group Ima2."]}, "run_times": {"this_property": ["PBEsol single point, 2 runs (9 atoms): 7 s (96 k-points) and 23 s (832 k-points) on 4 vCPUs.", "PBEsol relaxation (9 atoms, 360 k-points, 6 steps): 23 s on 4 vCPUs (Intel Xeon).", "PBEsol+SOC DFPT electron–phonon coupling with its ground state, Boltzmann resistivity and Eliashberg equations, stopped early after an imaginary phonon (9 atoms, 324 k-points, 12-point q-mesh): 11 min on 60 vCPUs (AMD EPYC).", "Together these used 11 vCPU-hours."]}}